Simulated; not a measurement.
{"formula": "Sc4Zn2GaAl", "space_group": "R-3m", "property": "optical response and colour of a metal", "method": {"name": "r²SCAN", "program": "dft", "known_error": "In our tests on 21 metals, its reflectance near 633 nm missed the measured one by 4 percentage points in the median, but by 19 to 28 in copper, TiN and AuAl₂, and in an earlier test by 38 in VN."}, "notes": ["The spectrum is that of independent particles, without local fields or spin–orbit coupling. The free electrons' damping isn't calculated, but taken as 0.1 eV. The transitions between bands are smeared by 0.1 eV, and their lifetimes, which would smooth peaks and dips, are left out.", "A reflectance is a flat surface's at normal incidence, and the colour is that of its mirror reflection in daylight. They and ε are means over polarisations. The film is free-standing and has that mean ε, and the sunlight is AM1.5G. The sphere is far smaller than the wavelength, and a value for a range is a mean over photon energy.", "The lowest plasmon is taken as the first energy at which ε₁ rises through zero with an ε₂ under 2, or under 5 if that zero is sharp. The strongest peak of energy loss can lie far higher. Over 8 eV ε₁ often grazes zero, so the plasmon can be many eV wide, and another zero could have counted. Its energy hasn't been tested against measurement."], "values": {"unscreened_plasma_energy_of_free_electrons_eV": 2.88, "least_unscreened_plasma_energy_over_polarisations_eV": 2.75, "polarisation_of_plasmon_and_onset": "none, as they are those of the mean ε", "lowest_plasmon_eV": 13.9, "interband_onset_eV": null, "reflectance_percent": {"450 nm": 52, "550 nm": 55, "633 nm": 58, "650 nm": 58}, "permittivity_at_633_nm": {"ε1": -0.29, "ε2": 26}, "interband_ε2": {"0.5 eV": 32, "0.75 eV": 10, "1 eV": 9.7, "1.25 eV": 18, "1.5 eV": 33, "2 eV": 25, "3 eV": 13, "5 eV": 7.2}, "plasmonic_quality_−ε1/ε2_at_633_nm": 0.01, "colour_CIELAB": {"L*": 79, "a*": 2, "b*": 4, "C*": 4}, "sunlight_absorbed_by_an_opaque_piece_percent": 47, "daylight_through_a_10_nm_film_percent": 22, "width_of_hyperbolic_range_eV": 0.0, "absorption_of_a_small_sphere_in_water_um2_per_um3": {"400 to 700 nm": 15, "700 to 1350 nm": 3.1}, "mean_interband_ε2_from_800_to_2500_nm": 18}, "structure": {"cell": {"a": 4.725, "c": 23.191}, "sites": [["Sc", "6c", 0, 0, 0.123], ["Sc", "6c", 0, 0, 0.3734], ["Zn", "6c", 0, 0, 0.2457], ["Ga", "3a", 0, 0, 0], ["Al", "3b", 0, 0, 0.5]], "relaxed_in": "r²SCAN", "starting_structure": "a calculated one from the Alexandria database"}, "ground_state": {"method": "r²SCAN", "program": "dft", "energy_above_hull_meV_per_atom": 0, "magnetic_order": "none"}, "notes_on_the_results": {"notes": ["The free electrons' plasma energy is 2.88 eV (2.9 across c and 2.8 along c). The mean ε₁ first rises through zero at 0.77 eV, but with an ε₂ of 11 that is too damped to count as a plasmon. The lowest zero that is sharp, or has little loss, is the plasmon at 13.90 eV.", "Up to 8 eV, the mean ε₂ of the transitions between bands has local peaks of 34 at 1.6 eV and 12 at 5.9 eV. It is already over 1 at 0.3 eV, the lowest energy that is looked at, so no onset is given. A clear window, in which it stays under 1 just above the plasmon, is looked for only where the plasmon lies under 5 eV.", "The absorption of a small sphere of it in water has no strong, clear peak between 0.5 and 5 eV, but rises to 60 μm² per μm³ by 5 eV. The sphere's plasmon needs ε₁ near −3.5 and a small ε₂.", "From 4.68 eV to 5.08 eV, ε₁ is negative for one polarisation and positive for another. But to count as hyperbolic it has to be larger in size than ε₂ in both, and no such range is 0.05 eV wide. Within that stretch it comes nearest at 4.93 eV, where ε is −0.32 + 7.2i across c and 0.30 + 7.3i along c."]}, "run_times": {"this_property": ["r²SCAN single point with independent-particle optics (8 atoms, 500 k-points, 64 empty bands, k·p interpolation between the k-points): 43 min on 4 vCPUs (AMD EPYC)."]}}